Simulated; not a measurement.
{"formula": "FeGeF6", "space_group": "P-1", "property": "band gap", "method": {"name": "HSE06, without phonons or spin–orbit coupling", "program": "dft", "known_error": "In our tests on 44 magnetic insulators of 3d metals, HSE06 missed the measured gap, mostly an edge of absorption, by 0.7 eV on average, and was usually too wide."}, "notes": ["Whether the gap is direct is judged in the zone of the magnetic cell, which is twice as large as the crystal's primitive cell and folds its bands.", "Excitations within a partly filled d shell can absorb light far below this gap.", "The remaining notes are on the crystal's structure and ground state.", "r²SCAN+U can choose the wrong magnetic order, or give one to a crystal that really has none.", "With a U, an order of the d orbitals can distort a crystal far more than it really does."], "structure": {"cell": {"a": 4.933, "b": 5.004, "c": 5.334, "alpha": 63.06, "beta": 62.73, "gamma": 60.84}, "sites": [["Fe", "1a", 0, 0, 0], ["Ge", "1h", 0.5, 0.5, 0.5], ["F", "2i", 0.1412, 0.3972, 0.7351], ["F", "2i", 0.2658, 0.8509, 0.2712], ["F", "2i", 0.4033, 0.7312, 0.7262]], "relaxed_in": "r²SCAN+U (U = 2.5 eV on Fe)", "starting_structure": "a calculated one, made by putting other elements into a structure from the Materials Project or the Crystallography Open Database and relaxing it with the learned potential PET-OMat"}, "values": {"band_gap_eV": 3.56, "gap_type": "direct", "least_direct_gap_eV": 3.56, "sizes_of_the_largest_moments_within_atomic_spheres_μB": {"Fe": 3.5}}, "ground_state": {"method": "r²SCAN+U", "program": "dft", "energy_above_hull_meV_per_atom": 0, "band_gap_eV": 2.88, "magnetic_order": "antiferromagnetic"}, "notes_on_the_results": {"notes": ["The remaining notes are on the crystal's structure and ground state.", "The crystal's relaxation began in space group R-3 with 8 atoms in the primitive cell, and didn't keep that symmetry."]}, "run_times": {"this_property": ["HSE06 single point with band energies (16 atoms, 40 k-points, bands at 4 k-points, spin-polarised): 61 s on 16 vCPUs (AMD EPYC)."]}}